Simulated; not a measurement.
{"formula": "C15H12ClNO2", "space_group": "C2", "property": "electric field gradients and quadrupole couplings", "method": {"name": "r²SCAN+rVV10", "program": "dft", "known_error": "In our tests on 74 crystals, 83 quadrupole couplings of various elements lay typically 10% from the measured ones, and within 25% four times in five, though small ones can be far off."}, "notes": ["The gradients are for atoms at rest. Vzz is the tensor's principal value of largest size. A coupling is the size of eQVzz/h, for the isotope's tabulated quadrupole moment Q (Stone, IAEA, INDC(NDS)-0833, 2021). A site's number counts its element's sites in the structure's order.", "Our tests had no ²H, and no ¹⁴N in a molecule. Where water or a CH₃, NH₃ or NH₄ group turns, a measured coupling is an average, and can be far smaller.", "The remaining notes are on the crystal's structure and ground state.", "In a crystal of molecules, the gap in r²SCAN+rVV10 was typically 35 to 45% narrower than by G₀W₀ in our tests."], "caution": "Some of these results are doubtful; see the notes after them.", "structure": {"cell": {"a": 17.938, "b": 4.837, "c": 14.933, "beta": 106.18}, "sites": [["C", "4c", 0, -0.004, 0.2442], ["C", "4c", 0.0415, 0.3102, 0.1372], ["C", "4c", 0.0686, 0.163, 0.2318], ["C", "4c", 0.0865, 0.3282, 0.3975], ["C", "4c", 0.1052, 0.3514, 0.3132], ["C", "4c", 0.121, 0.5, 0.472], ["C", "4c", 0.1609, 0.5494, 0.3083], ["C", "4c", 0.1685, 0.2326, 0.1141], ["C", "4c", 0.1742, 0.7016, 0.4655], ["C", "4c", 0.174, 0.6174, 0.8135], ["C", "4c", 0.1942, 0.7241, 0.3824], ["C", "4c", 0.2034, 0.0311, 0.0726], ["C", "4c", 0.2137, 0.3776, 0.191], ["C", "4c", 0.2081, 0.8197, 0.7719], ["C", "4c", 0.2179, 0.4759, 0.8915], ["H", "4c", 0.0181, 0.8593, 0.3046], ["H", "4c", 0.0233, 0.8671, 0.817], ["H", "4c", 0.0463, 0.1313, 0.7474], ["H", "4c", 0.0447, 0.1767, 0.4059], ["H", "4c", 0.0671, 0.3629, 0.0134], ["H", "4c", 0.1137, 0.0178, 0.2257], ["H", "4c", 0.1127, 0.5713, 0.7866], ["H", "4c", 0.1682, 0.9155, 0.0135], ["H", "4c", 0.1748, 0.9371, 0.7123], ["H", "4c", 0.1999, 0.8368, 0.5238], ["H", "4c", 0.1907, 0.3187, 0.9233], ["H", "4c", 0.2356, 0.8779, 0.3736], ["O", "4c", 0.0241, 0.4125, 0.89], ["O", "4c", 0.18, 0.5947, 0.2262], ["N", "4c", 0.0889, 0.2949, 0.0811], ["Cl", "4c", 0.0974, 0.4581, 0.5765]], "relaxed_in": "r²SCAN+rVV10", "starting_structure": "a measured one from the Crystallography Open Database"}, "values": {"sites": {"C1": {"Vzz_1e21_V_per_m2": 1.12, "asymmetry": 0.34}, "C2": {"Vzz_1e21_V_per_m2": 3.65, "asymmetry": 0.46}, "C3": {"Vzz_1e21_V_per_m2": -1.13, "asymmetry": 0.5}, "C4": {"Vzz_1e21_V_per_m2": 2.43, "asymmetry": 0.21}, "C5": {"Vzz_1e21_V_per_m2": 2.25, "asymmetry": 0.39}, "C6": {"Vzz_1e21_V_per_m2": -3.43, "asymmetry": 0.84}, "C7": {"Vzz_1e21_V_per_m2": -3.36, "asymmetry": 0.59}, "C8": {"Vzz_1e21_V_per_m2": -2.48, "asymmetry": 0.24}, "C9": {"Vzz_1e21_V_per_m2": 2.46, "asymmetry": 0.18}, "C10": {"Vzz_1e21_V_per_m2": 3.0, "asymmetry": 0.08}, "C11": {"Vzz_1e21_V_per_m2": 2.49, "asymmetry": 0.12}, "C12": {"Vzz_1e21_V_per_m2": 2.6, "asymmetry": 0.28}, "C13": {"Vzz_1e21_V_per_m2": -3.39, "asymmetry": 0.76}, "C14": {"Vzz_1e21_V_per_m2": 2.55, "asymmetry": 0.24}, "C15": {"Vzz_1e21_V_per_m2": 2.96, "asymmetry": 0.06}, "H1": {"Vzz_1e21_V_per_m2": 2.79, "asymmetry": 0.02, "isotope": "2H", "quadrupole_coupling_size_MHz": 0.193, "highest_NQR_line_MHz": 0.146}, "H2": {"Vzz_1e21_V_per_m2": 2.75, "asymmetry": 0.05, "isotope": "2H", "quadrupole_coupling_size_MHz": 0.19, "highest_NQR_line_MHz": 0.145}, "H3": {"Vzz_1e21_V_per_m2": 2.82, "asymmetry": 0.03, "isotope": "2H", "quadrupole_coupling_size_MHz": 0.195, "highest_NQR_line_MHz": 0.148}, "H4": {"Vzz_1e21_V_per_m2": 2.9, "asymmetry": 0.08, "isotope": "2H", "quadrupole_coupling_size_MHz": 0.2, "highest_NQR_line_MHz": 0.154}, "H5": {"Vzz_1e21_V_per_m2": 2.73, "asymmetry": 0.22, "isotope": "2H", "quadrupole_coupling_size_MHz": 0.189, "highest_NQR_line_MHz": 0.152}, "H6": {"Vzz_1e21_V_per_m2": 2.61, "asymmetry": 0.02, "isotope": "2H", "quadrupole_coupling_size_MHz": 0.18, "highest_NQR_line_MHz": 0.136}, "H7": {"Vzz_1e21_V_per_m2": 2.89, "asymmetry": 0.05, "isotope": "2H", "quadrupole_coupling_size_MHz": 0.199, "highest_NQR_line_MHz": 0.152}, "H8": {"Vzz_1e21_V_per_m2": 2.84, "asymmetry": 0.06, "isotope": "2H", "quadrupole_coupling_size_MHz": 0.196, "highest_NQR_line_MHz": 0.15}, "H9": {"Vzz_1e21_V_per_m2": 2.87, "asymmetry": 0.06, "isotope": "2H", "quadrupole_coupling_size_MHz": 0.199, "highest_NQR_line_MHz": 0.152}, "H10": {"Vzz_1e21_V_per_m2": 2.86, "asymmetry": 0.07, "isotope": "2H", "quadrupole_coupling_size_MHz": 0.198, "highest_NQR_line_MHz": 0.151}, "H11": {"Vzz_1e21_V_per_m2": 2.91, "asymmetry": 0.05, "isotope": "2H", "quadrupole_coupling_size_MHz": 0.201, "highest_NQR_line_MHz": 0.154}, "H12": {"Vzz_1e21_V_per_m2": 2.85, "asymmetry": 0.06, "isotope": "2H", "quadrupole_coupling_size_MHz": 0.197, "highest_NQR_line_MHz": 0.151}, "O1": {"Vzz_1e21_V_per_m2": -13.9, "asymmetry": 0.34, "isotope": "17O", "quadrupole_coupling_size_MHz": 8.61, "highest_NQR_line_MHz": 2.53}, "O2": {"Vzz_1e21_V_per_m2": -19.0, "asymmetry": 0.94, "isotope": "17O", "quadrupole_coupling_size_MHz": 11.8, "highest_NQR_line_MHz": 3.14}, "N": {"Vzz_1e21_V_per_m2": -7.56, "asymmetry": 0.38, "isotope": "14N", "quadrupole_coupling_size_MHz": 3.74, "highest_NQR_line_MHz": 3.15}, "Cl": {"Vzz_1e21_V_per_m2": 34.9, "asymmetry": 0.13, "Vzz_axis": "towards a neighbouring C", "isotope": "35Cl", "quadrupole_coupling_size_MHz": 69.0, "highest_NQR_line_MHz": 34.6}}}, "ground_state": {"method": "r²SCAN+rVV10", "program": "dft", "energy_above_hull_meV_per_atom": 248, "magnetic_order": "none"}, "notes_on_the_results": {"notes": ["Among the atoms of Cl, Vzz lies along 2 different directions.", "By Löwdin's projections, Cl's p orbital along the axis of Vzz holds 1.28 electrons, and the two across it 1.94 each on average. These counts move charge from anions to cations, so they compare only between sites with like neighbours, and to about 0.03 electron. In our tests such counts followed large changes of a gradient, but not always those of about 10%.", "Where the asymmetry is near 1, Vzz's sign and axis say little."]}, "run_times": {"this_property": ["r²SCAN+rVV10 single point with electric field gradients (62 atoms, 80 k-points): 25 s on 16 vCPUs (AMD EPYC).", "r²SCAN+rVV10 single point (62 atoms, 80 k-points): 56 s on 16 vCPUs (AMD EPYC).", "Together these used 22 vCPU-minutes."]}}